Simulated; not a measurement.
{"formula": "Fe3NiN", "space_group": "Pm-3m", "property": "magnetic ground state among collinear orders", "method": {"name": "r²SCAN", "program": "dft", "known_error": "On metals of V to Ni other than oxides and halides in our tests, it told rightly whether a magnet has a net moment or is an antiferromagnet in 82 of 96, made strong magnets' net moments 14% too large on average, and gave moments to 13 of 22 that have no magnetic order."}, "notes": ["The moments are spins alone, and a site's is that within a sphere whose radius is about 0.4 of its atom's shortest bond.", "Moments that are too large can reverse the polarisation's sign, as they do in iron.", "In our tests r²SCAN made most magnetic metals' net moments too large, a few by over half. A weak moment can be several times too large, and even a large one may not be real."], "caution": "Some of these results are doubtful; see the notes after them.", "structure": {"cell": {"a": 3.766}, "sites": [["Fe", "3c", 0, 0.5, 0.5], ["Ni", "1a", 0, 0, 0], ["N", "1b", 0.5, 0.5, 0.5]], "relaxed_in": "r²SCAN", "starting_structure": "a calculated one from the Materials Project"}, "values": {"magnetic_order": "ferromagnetic", "kind_of_order_is_decided_in_this_method": true, "net_moment_μB_per_formula_unit": 8.87, "magnetisation_T": 1.94, "site_moments_μB": {"Fe": 2.57, "Ni": 0.85, "N": 0.05}, "spin_polarisation_at_fermi_level_percent": -72, "list_of_orders": [{"order": "parallel spins", "energy_meV_per_magnetic_atom": 0}, {"order": "spins opposed in 1/4 of the Fe–Fe pairs at 2.66 Å and half of the bridged Fe–Fe pairs at 3.77 Å", "energy_meV_per_magnetic_atom": 98}, {"order": "spins opposed in 2/3 of the Fe–Fe pairs at 2.66 Å and none of the bridged Fe–Fe pairs at 3.77 Å", "energy_meV_per_magnetic_atom": 118}, {"order": "spins opposed in half of the Fe–Fe pairs at 2.66 Å and all of the bridged Fe–Fe pairs at 3.77 Å", "energy_meV_per_magnetic_atom": 122}]}, "measured": ["Measured: saturation moment per atom 1.43 μB (powder)."], "ground_state": {"method": "r²SCAN", "program": "dft", "energy_above_hull_meV_per_atom": 57}, "notes_on_the_results": {"notes": ["By their coarse meshes of k-points, the list's energies can be several meV off.", "The polarisation is averaged over about 0.1 eV, and is negative since it favours the minority spin.", "Learned potentials relaxed some other structures of this formula and put them higher, and DFT didn't calculate them, so one may still be lower.", "The pairs that N bridges at over 140° are Fe–N–Fe at 3.77 Å (180°).", "This is the lowest state found from nine collinear starts. The list's distances and energies, per Fe or Ni atom, are from rougher runs with fewer k-points, on the structure relaxed from parallel spins. With the two compared states relaxed and with the full k-points, the best other state of short period (spins opposed in 1/3 of the Fe–Fe pairs at 2.66 Å and 1/3 of bridged Fe–Fe at 3.77 Å) lies 102 meV per Fe or Ni atom higher. An order that turns over less often, as with two layers up and two down, lies closer to parallel spins, at +64 meV per Fe or Ni atom with the full k-points, but isn't counted as the best other state. The list leaves out further states, from +131 up."]}}